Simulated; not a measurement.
{"material": "R-3m Y₂C(10-14) on P-62m TaN(10-11)", "family": "joints between two conductors", "design": {"substrate": "TaN", "film": "Y2C", "fit": 1}, "method": "One abrupt interface between two stoichiometric slabs in vacuum, at 0 K, with the film strained to the substrate. Indices are on the axes of each space group's standard setting. Each crystal was relaxed beforehand in r²SCAN+rVV10 in VASP. The learned potential PET-MAD ranked its faces and endings, and with D3 chose the arrangement, and but for magnetic metals and some other magnets set the film's thinning and inner displacements and each slab's far face, which DFT holds as they are. r²SCAN+rVV10 in our DFT code (PAW, 480 eV, dipole correction) relaxed up to 6 Å on each side of the interface, and the same atoms of each slab alone, for up to three pairs of endings. The values are those of the pair with the highest work of separation less the cost of its two cuts, which is the potential's less what the bare slabs gain in DFT.", "check_against_measurements": {"summary": "The works were compared with published values for 30 pairs. The 6 pairs of solid elements, whose values rest on estimated surface energies, were 0.27 J/m² off (root mean square), but the 24 of a metal on a carbide, nitride or boride, mostly measured as liquid drops and then raised by 28% (the median by which the solid metals' calculated surface energies exceed their liquids' measured surface tensions), were 1.3 J/m² too high on average, and their differences hardly beat predicting none (1.15 against 1.26 J/m²). The work functions of 41 faces, nearly all of elements, were 0.31 eV off, and 0.11 eV too low on average. Works between other compounds, and the distance, are unchecked. About a fifth of the library was added after this comparison: most of its magnets, ordered alloys and semimetals, every crystal of over 24 atoms, and those with Pr, Nd or a noble gas.", "properties": {"work of separation": {"bar": "missed, with an error in a change of 1.18 J/m², against a bar of 0.45 and 1.44 for predicting no change", "least_change_taken_as_resolved": "1.45 J/m²"}, "contact potential": {"bar": "missed, with an error in a change of 0.41 eV, against a bar of 0.30 and 0.82 for predicting no change", "least_change_taken_as_resolved": "0.45 eV"}}}, "warnings": ["Nothing tests how far the two crystals would react in time, or whether this interface could be grown. Other faces, endings or oxygen contents can give very different values."], "substrate": {"formula": "TaN", "space_group": "P-62m", "lattice_lengths_A": [5.193, 5.193, 2.905], "face": "(10-11)", "cells_in_the_ending": 1, "outer_planes_before_relaxing": "N, Ta at 0.6 Å, TaN at 1.0 Å, Ta at 1.4 Å", "on_the_relaxed_bare_face": "each element's outermost atom lies at a depth of 0.0 Å for N and 0.6 Å for Ta", "bare_work_function_eV": 4.09}, "film": {"formula": "Y2C", "space_group": "R-3m", "lattice_lengths_A": [3.61, 3.61, 18.305], "face": "(10-14)", "cells_in_the_ending": 1, "outer_planes_before_relaxing": "Y₂C, Y₂C at 2.7 Å", "on_the_relaxed_bare_face": "each element's outermost atom lies at a depth of 0.0 Å for Y and 0.2 Å for C", "note": "The lattice lengths are the unstrained crystal's, and the bare levels the strained film's.", "bare_work_function_eV": 2.89}, "fit": "4 cells of Y₂C(10-14) on 4 of TaN(10-11), with [04-4-1] along [1-210], in 111.2 Å² and 180 atoms; the film is strained by +4.1% and +0.1% in the plane and −1.6% along its normal", "values": {"work_of_separation_J_per_m2": 2.33, "shortest_distance_across_A": 2.15, "contact_potential_eV": -1.21}, "standard_errors": {}, "definitions": {"work_of_separation_J_per_m2": "The energy to part the interface into two relaxed slabs, with the film still strained.", "shortest_distance_across_A": "The shortest distance between an atom of the substrate and one of the film.", "contact_potential_eV": "The film's work function less the substrate's, on the bare faces that join."}, "search": ["the learned potential PET-MAD, with D3's dispersion, relaxed 32 placings, and has a work of separation of 2.55 J/m² for this one", "TaN ends, before relaxing and in one cell of its face, in N, Ta at 0.6 Å, TaN at 1.0 Å, Ta at 1.4 Å", "Y₂C ends, before relaxing and in one cell of its face, in Y₂C, Y₂C at 2.7 Å"], "other_endings": [], "bonding": "shortest distance across 2.15 Å (C–Ta, the film's atom first); contacts within 1.17 times their covalent radii and 0.7 Å of both atoms' shortest: C–Ta 2.7 per nm² at 2.15–2.31 Å, Y–N 8.1 per nm² at 2.39–2.72 Å, Y–Ta 5.4 per nm² at 2.85–3.17 Å", "structure": {"cell_A": [[-10.385, 0.0, 0.0], [0.0, -10.707, 0.0], [0.0, 0.0, 38.4]], "symbols": "N Ta Ta N Ta N N Ta Ta N Ta N N Ta Ta N Ta N N Ta Ta N Ta N N Ta Ta N Ta N N Ta Ta N Ta N N Ta Ta N Ta N N Ta Ta N Ta N N Ta Ta N Ta N N Ta Ta N Ta N N Ta Ta N Ta N N Ta Ta N Ta N N Ta Ta N Ta N N Ta Ta N Ta N N Ta Ta N Ta N N Ta Ta N Ta N N Ta Ta N Ta N N Ta Ta N Ta N N Ta Ta N Ta N N Ta Ta N Ta N Y C Y Y C Y Y C Y Y C Y Y C Y Y C Y Y C Y Y C Y Y C Y Y C Y Y C Y Y C Y Y C Y Y C Y Y C Y Y C Y Y C Y Y C Y Y C Y Y C Y", "substrate_atoms": 120, "positions_from_the_learned_potential_A": [[-1.62, -0.64, 7.45], [-2.56, -2.28, 8.05], [-5.2, -4.51, 8.33], [-7.19, -4.34, 8.24], [-5.17, -0.99, 8.71], [-4.2, -2.96, 9.25], [-1.59, -2.11, 9.83], [-2.6, -3.94, 10.36], [-2.61, -0.6, 10.75], [-4.63, -0.63, 10.76], [-5.19, -2.67, 11.16], [-4.18, -4.5, 11.72], [-6.78, -3.67, 12.25], [-5.19, -0.15, 12.8], [-2.6, -2.2, 13.21], [-4.64, -2.2, 13.21], [-5.2, -4.24, 13.62], [-1.57, -0.73, 14.14], [-6.8, -5.23, 14.73], [-5.16, -1.73, 15.24], [-2.58, -3.77, 15.71], [-4.6, -3.77, 15.67], [-2.58, -0.49, 16.02], [-1.55, -2.28, 16.63], [-4.16, -1.41, 17.16], [-5.15, -3.31, 17.73], [-7.92, -5.34, 18.43], [-1.97, -10.65, 17.98], [-2.51, -1.85, 18.59], [-6.72, -3.73, 18.99], [-9.41, -6.0, 7.45], [-10.35, -7.64, 8.05], [-2.6, -9.87, 8.33], [-4.59, -9.69, 8.24], [-2.57, -6.35, 8.71], [-1.61, -8.31, 9.25], [-9.37, -7.46, 9.83], [-0.0, -9.29, 10.36], [-0.01, -5.96, 10.75], [-2.04, -5.98, 10.76], [-2.59, -8.03, 11.16], [-1.58, -9.85, 11.72], [-4.18, -9.02, 12.25], [-2.6, -5.51, 12.8], [-0.0, -7.55, 13.21], [-2.04, -7.55, 13.21], [-2.6, -9.6, 13.6], [-9.39, -6.08, 14.17], [-4.18, -10.61, 14.68], [-2.62, -7.07, 15.25], [-0.0, -9.12, 15.61], [-2.04, -9.12, 15.61], [-0.03, -5.84, 16.12], [-9.4, -7.66, 16.61], [-1.67, -6.8, 17.16], [-2.64, -8.73, 17.61], [-5.22, -10.59, 18.01], [-9.95, -5.44, 18.23], [-0.17, -7.62, 18.54], [-4.22, -9.16, 19.03], [-6.82, -0.64, 7.45], [-7.75, -2.28, 8.05], [-0.0, -4.51, 8.33], [-2.0, -4.34, 8.24], [-10.36, -0.99, 8.71], [-9.4, -2.96, 9.25], [-6.78, -2.11, 9.83], [-7.79, -3.94, 10.36], [-7.8, -0.6, 10.75], [-9.83, -0.63, 10.76], [-10.38, -2.67, 11.16], [-9.37, -4.5, 11.72], [-1.58, -3.67, 12.25], [-0.0, -0.15, 12.8], [-7.79, -2.2, 13.21], [-9.83, -2.2, 13.21], [-0.01, -4.26, 13.63], [-6.76, -0.73, 14.13], [-1.6, -5.25, 14.72], [-10.38, -1.76, 15.24], [-7.82, -3.77, 15.65], [-9.84, -3.81, 15.7], [-7.77, -0.49, 15.98], [-6.73, -2.32, 16.55], [-9.35, -1.49, 17.07], [-0.04, -3.35, 17.78], [-2.6, -5.26, 18.2], [-7.21, -0.03, 17.99], [-7.75, -2.03, 18.32], [-1.63, -3.73, 19.21], [-4.22, -6.0, 7.45], [-5.15, -7.64, 8.05], [-7.79, -9.87, 8.33], [-9.79, -9.69, 8.24], [-7.77, -6.35, 8.71], [-6.8, -8.31, 9.25], [-4.18, -7.46, 9.83], [-5.2, -9.29, 10.36], [-5.2, -5.96, 10.75], [-7.23, -5.98, 10.76], [-7.79, -8.03, 11.16], [-6.77, -9.85, 11.72], [-9.37, -9.02, 12.25], [-7.79, -5.51, 12.8], [-5.19, -7.55, 13.21], [-7.23, -7.55, 13.21], [-7.79, -9.59, 13.59], [-4.2, -6.07, 14.16], [-9.36, -10.61, 14.66], [-7.81, -7.07, 15.28], [-5.21, -9.12, 15.63], [-7.24, -9.12, 15.62], [-5.22, -5.8, 16.09], [-4.22, -7.62, 16.58], [-6.87, -6.75, 17.21], [-7.82, -8.75, 17.65], [-10.36, -10.65, 17.88], [-4.61, -5.36, 18.16], [-5.26, -7.5, 18.4], [-9.35, -9.33, 19.01], [-7.61, -3.47, 30.95], [-2.61, -0.52, 30.76], [-0.09, -0.37, 30.8], [-10.28, -8.67, 28.38], [-10.38, -0.48, 28.41], [-0.09, -3.02, 28.35], [-10.34, -0.54, 25.95], [-0.06, -3.07, 25.87], [-7.95, -2.94, 25.8], [-7.8, -0.42, 23.41], [-7.94, -2.99, 23.45], [-8.1, -5.5, 23.17], [-7.74, -3.11, 21.05], [-0.38, -7.75, 20.68], [-0.26, -0.01, 20.69], [-10.21, -6.14, 30.95], [-5.21, -3.2, 30.76], [-2.68, -3.04, 30.8], [-2.49, -0.64, 28.38], [-2.59, -3.16, 28.41], [-2.69, -5.7, 28.35], [-2.55, -3.21, 25.95], [-2.66, -5.75, 25.87], [-0.17, -5.61, 25.8], [-0.01, -3.03, 23.49], [-0.23, -5.46, 23.29], [-0.3, -8.01, 23.07], [-0.08, -5.37, 20.62], [-2.55, -0.99, 20.73], [-2.72, -3.26, 21.24], [-2.42, -8.82, 30.95], [-7.8, -5.88, 30.76], [-5.28, -5.72, 30.8], [-5.09, -3.32, 28.38], [-5.19, -5.84, 28.41], [-5.28, -8.37, 28.35], [-5.14, -5.89, 25.95], [-5.25, -8.43, 25.87], [-2.76, -8.29, 25.8], [-2.69, -5.83, 23.46], [-2.77, -8.33, 23.26], [-2.77, -0.17, 23.17], [-2.79, -8.21, 20.71], [-5.05, -3.21, 21.48], [-5.42, -5.25, 20.45], [-5.02, -0.79, 30.95], [-0.02, -8.55, 30.76], [-7.87, -8.4, 30.8], [-7.68, -6.0, 28.38], [-7.79, -8.51, 28.41], [-7.88, -0.34, 28.35], [-7.74, -8.57, 25.95], [-7.85, -0.4, 25.87], [-5.36, -0.26, 25.8], [-5.23, -8.53, 23.39], [-5.29, -0.31, 23.35], [-5.44, -2.86, 23.64], [-5.01, -0.92, 20.88], [-8.02, -5.56, 20.66], [-8.2, -8.01, 20.66]], "relaxed_positions_A": [[-1.62, -0.64, 7.45], [-2.56, -2.28, 8.05], [-5.2, -4.51, 8.33], [-7.19, -4.34, 8.24], [-5.17, -0.99, 8.71], [-4.2, -2.96, 9.25], [-1.59, -2.11, 9.83], [-2.6, -3.94, 10.36], [-2.61, -0.6, 10.75], [-4.63, -0.63, 10.76], [-5.19, -2.67, 11.16], [-4.18, -4.5, 11.72], [-6.78, -3.67, 12.25], [-5.19, -0.15, 12.8], [-2.6, -2.2, 13.21], [-4.64, -2.2, 13.21], [-5.2, -4.25, 13.63], [-1.58, -0.73, 14.15], [-6.78, -5.24, 14.71], [-5.16, -1.74, 15.25], [-2.58, -3.76, 15.68], [-4.61, -3.78, 15.66], [-2.59, -0.48, 16.04], [-1.54, -2.28, 16.61], [-4.16, -1.44, 17.15], [-5.17, -3.33, 17.72], [-7.9, -5.36, 18.43], [-1.94, -10.66, 17.97], [-2.52, -1.88, 18.6], [-6.74, -3.74, 18.98], [-9.41, -6.0, 7.45], [-10.35, -7.64, 8.05], [-2.6, -9.87, 8.33], [-4.59, -9.69, 8.24], [-2.57, -6.35, 8.71], [-1.61, -8.31, 9.25], [-9.37, -7.46, 9.83], [-0.0, -9.29, 10.36], [-0.01, -5.96, 10.75], [-2.04, -5.98, 10.76], [-2.59, -8.03, 11.16], [-1.58, -9.85, 11.72], [-4.18, -9.02, 12.25], [-2.6, -5.51, 12.8], [0.0, -7.55, 13.21], [-2.04, -7.55, 13.21], [-2.6, -9.6, 13.61], [-9.38, -6.08, 14.17], [-4.18, -10.61, 14.67], [-2.62, -7.07, 15.26], [-0.0, -9.11, 15.59], [-2.05, -9.12, 15.61], [-0.02, -5.84, 16.13], [-9.39, -7.65, 16.6], [-1.65, -6.8, 17.15], [-2.61, -8.73, 17.65], [-5.23, -10.6, 17.97], [-9.93, -5.43, 18.22], [-0.15, -7.6, 18.53], [-4.21, -9.18, 19.0], [-6.82, -0.64, 7.45], [-7.75, -2.28, 8.05], [-0.0, -4.51, 8.33], [-2.0, -4.34, 8.24], [-10.36, -0.99, 8.71], [-9.4, -2.96, 9.25], [-6.78, -2.11, 9.83], [-7.79, -3.94, 10.36], [-7.8, -0.6, 10.75], [-9.83, -0.63, 10.76], [-10.38, -2.67, 11.16], [-9.37, -4.5, 11.72], [-1.58, -3.67, 12.25], [0.0, -0.15, 12.8], [-7.79, -2.2, 13.21], [-9.83, -2.2, 13.21], [-0.01, -4.26, 13.63], [-6.75, -0.73, 14.13], [-1.59, -5.25, 14.71], [-10.39, -1.76, 15.24], [-7.8, -3.77, 15.64], [-9.84, -3.8, 15.68], [-7.77, -0.49, 15.98], [-6.73, -2.32, 16.56], [-9.34, -1.51, 17.06], [-0.02, -3.35, 17.77], [-2.6, -5.27, 18.19], [-7.24, -0.01, 17.95], [-7.71, -2.0, 18.35], [-1.61, -3.72, 19.15], [-4.22, -6.0, 7.45], [-5.15, -7.64, 8.05], [-7.79, -9.87, 8.33], [-9.79, -9.69, 8.24], [-7.77, -6.35, 8.71], [-6.8, -8.31, 9.25], [-4.18, -7.46, 9.83], [-5.2, -9.29, 10.36], [-5.2, -5.96, 10.75], [-7.23, -5.98, 10.76], [-7.79, -8.03, 11.16], [-6.77, -9.85, 11.72], [-9.37, -9.02, 12.25], [-7.79, -5.51, 12.8], [-5.19, -7.55, 13.21], [-7.23, -7.55, 13.21], [-7.79, -9.6, 13.6], [-4.19, -6.07, 14.17], [-9.36, -10.62, 14.65], [-7.81, -7.06, 15.27], [-5.2, -9.11, 15.62], [-7.24, -9.12, 15.6], [-5.2, -5.81, 16.11], [-4.2, -7.63, 16.59], [-6.86, -6.75, 17.18], [-7.81, -8.73, 17.64], [-10.34, -10.65, 17.84], [-4.63, -5.37, 18.15], [-5.3, -7.54, 18.43], [-9.36, -9.31, 18.96], [-7.62, -3.4, 30.98], [-2.62, -0.45, 30.8], [-0.09, -0.3, 30.84], [-10.29, -8.6, 28.42], [-10.39, -0.42, 28.44], [-0.1, -2.95, 28.38], [-10.35, -0.47, 25.99], [-0.07, -3.01, 25.91], [-7.96, -2.87, 25.83], [-7.79, -0.4, 23.44], [-7.92, -2.91, 23.47], [-8.06, -5.5, 23.21], [-7.7, -3.11, 21.08], [-0.33, -7.75, 20.73], [-0.45, 0.2, 20.64], [-10.22, -6.08, 30.98], [-5.22, -3.13, 30.8], [-2.69, -2.98, 30.84], [-2.5, -0.57, 28.42], [-2.6, -3.09, 28.44], [-2.7, -5.63, 28.38], [-2.56, -3.14, 25.99], [-2.67, -5.68, 25.91], [-0.18, -5.55, 25.83], [-0.01, -3.03, 23.54], [-0.17, -5.46, 23.37], [-0.27, -8.02, 23.12], [-0.04, -5.38, 20.63], [-2.62, -1.05, 20.59], [-2.77, -3.28, 21.24], [-2.43, -8.75, 30.98], [-7.81, -5.81, 30.8], [-5.29, -5.65, 30.84], [-5.1, -3.25, 28.42], [-5.2, -5.77, 28.44], [-5.29, -8.31, 28.38], [-5.15, -5.82, 25.99], [-5.26, -8.36, 25.91], [-2.77, -8.22, 25.83], [-2.65, -5.77, 23.51], [-2.76, -8.29, 23.3], [-2.78, -0.13, 23.22], [-2.79, -7.94, 20.72], [-5.11, -3.1, 21.41], [-5.41, -5.2, 20.48], [-5.03, -0.72, 30.98], [-0.02, -8.48, 30.8], [-7.88, -8.33, 30.84], [-7.69, -5.93, 28.42], [-7.8, -8.45, 28.44], [-7.89, -0.28, 28.38], [-7.75, -8.5, 25.99], [-7.86, -0.33, 25.91], [-5.37, -0.19, 25.83], [-5.21, -8.45, 23.43], [-5.25, -0.23, 23.35], [-5.41, -2.83, 23.6], [-5.02, -0.78, 20.89], [-7.99, -5.54, 20.74], [-8.11, -7.97, 20.65]], "largest_force_eV_per_A": 0.063}, "run_times": ["structure search with the learned potential PET-MAD and D3 (180 atoms): 312 s on 16 vCPUs (AMD EPYC).", "r²SCAN+rVV10 relaxation of a slab in our DFT code, 3 runs (60 to 180 atoms): 124 to 963 s each on 16 vCPUs (Intel Xeon).", "r²SCAN+rVV10 single point of a slab in our DFT code (180 atoms): 272 s on 60 vCPUs (AMD EPYC).", "r²SCAN+rVV10 single point of a slab in our DFT code, 2 runs (60 to 120 atoms): 107 to 163 s each on 16 vCPUs (Intel Xeon)."]}